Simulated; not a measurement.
{"formula": "TiAl3", "space_group": "I4/mmm", "property": "relaxed structure and formation energy", "method": {"name": "r²SCAN", "program": "dft", "known_error": "On alloys and other crystals with few anions or none in our tests, it missed measured formation enthalpies by 0.05 eV per atom and volumes by 1.5% on average."}, "notes": ["A learned potential took the relaxation's first steps, and DFT finished it. No distortion of lower symmetry was looked for, except any that an order of spins or orbitals brings, so the crystal may be unstable against one.", "The hull is built from a list of measured and predicted phases of these elements, in the same method. Most of those were relaxed by a learned potential and then loosely by DFT, which in a few left the potential's cell as it was.", "In our tests the cohesive energies of 22 transition metals missed by 0.4 eV per atom on average, and a compound carries its elements' errors in proportion.", "The states at the Fermi level are averaged over about 0.1 eV.", "A label such as Al1 counts that element's sites, in the structure's order.", "The formation energy is relative to ω-Ti (lower in r²SCAN than its usual form) and fcc Al.", "The relaxed crystal is itself among the listed phases, one from the Materials Project."], "structure": {"cell": {"a": 3.824, "c": 8.561}, "sites": [["Ti", "2a", 0, 0, 0], ["Al", "2b", 0, 0, 0.5], ["Al", "4d", 0, 0.5, 0.25]], "relaxed_in": "r²SCAN", "before_relaxation": {"source": "a calculated one from the Materials Project", "space_group": "I4/mmm", "cell": {"a": 3.822, "c": 8.561}, "sites": [["Ti", "2a", 0, 0, 0], ["Al", "2b", 0, 0, 0.5], ["Al", "4d", 0, 0.5, 0.25]]}}, "values": {"formation_energy_eV_per_atom": -0.431, "energy_above_hull_meV_per_atom": 10, "cohesive_energy_eV_per_atom": 4.3, "band_gap_eV": 0.0, "states_at_fermi_level_per_eV_per_atom": 0.39, "unenhanced_sommerfeld_coefficient_mJ_per_K2_per_mol_of_atoms": 0.93, "density_g_per_cm3": 3.42, "volume_Å3_per_atom": 15.65, "magnetic_order": "none", "dimensions_of_bonding": 3, "is_polar": false, "nearest_neighbours_Å": {"Al–Al": 2.7, "Ti–Al": 2.7}, "neighbours": {"Ti": "12 Al (4 at 2.70 and 8 at 2.87 Å) [cuboctahedron]", "Al1": "4 Ti at 2.70 Å and 8 Al at 2.87 Å [cuboctahedron]", "Al2": "8 Al (4 at 2.70 and 4 at 2.87 Å) and 4 Ti at 2.87 Å [cuboctahedron]"}, "shortest_distances_of_other_pairs_Å": {"Ti–Ti": 3.82}, "lowest_mixture_of_other_formulas": [{"formula": "Ti3Al7", "space_group": "C2/m", "share_of_atoms": 0.833, "formation_energy_eV_per_atom": -0.445, "structure_is_from": "Alexandria"}, {"formula": "Al", "share_of_atoms": 0.167}], "energy_above_that_mixture_meV_per_atom": -60}, "measured": ["The measured enthalpy of formation is −0.383 eV per atom, at 298 K, by direct reaction calorimetry, taken here to be of the form with space group I4/mmm (quoted by Stuve and Ferrante, Bureau of Mines Report of Investigations 7834, 1974).", "The measured isotropic Poisson's ratio is about 0.16, at room temperature, from ultrasonically measured elastic constants, on a single crystal (Nakamura and Kimura, Journal of Materials Science, 1991).", "The measured hardness is 3.57 GPa, a Vickers microhardness (quoted by Harada and Dunand, Materials Science and Engineering A, 2002).", "Another published value of the hardness is 5 GPa, a Vickers hardness, under 2.34 N, at room temperature, by indentation, on a cast ingot (quoted by Schmidt, thesis, 2014).", "The measured Debye temperature is 681 K, from the speeds of sound, on a single crystal (Nakamura and Kimura, Journal of Materials Science, 1991).", "The measured heat capacity is 22.62 J/(K·mol of atoms), at 298 K, by adiabatic calorimetry (Stuve and Ferrante, Bureau of Mines Report of Investigations 7834, 1974).", "The measured standard entropy is 23.1 J/(K·mol of atoms), at 298 K, by adiabatic calorimetry (Stuve and Ferrante, Bureau of Mines Report of Investigations 7834, 1974).", "The measured quadrupole coupling of its Ti atoms is 14.39 MHz, for ⁴⁹Ti, at room temperature, by nuclear magnetic resonance (Bastow, Zeitschrift für Naturforschung A, 2000).", "A measured enthalpy of formation is usually for about 298 K, and from the elements in their standard states. It includes zero-point motion and the heat that the compound and its elements take up from 0 K, which a calculated formation energy leaves out.", "Measured on TiAl3 (phase not stated): band gap 0 eV (metallic, no gap).", "Measured: density 3.369 g/cm³ (D0_22).", "Measured: density 3.36 g/cm³.", "Measured: density 3.3 g/cm³.", "Measured: formation enthalpy -148 kJ/mol, or -0.383 eV per atom (at 298 K, by direct reaction calorimetry).", "Measured: formation enthalpy -34 kcal/mol.", "Measured: formation enthalpy -145.6 kJ/mol, or -0.3773 eV/atom (300 K)."], "notes_on_the_results": {"notes": ["The crystal lies 10 meV per atom above another structure of this formula, in space group I4/mmm too but with its atoms arranged differently. That structure has a formation energy of −0.440 eV per atom and 15.5 Å³ per atom, and is listed with 8 atoms in its primitive cell. On its own mesh of k-points, that structure's gap is zero in r²SCAN.", "No lower state came from starting with parallel or opposed spins."]}, "run_times": {"relaxation_and_ground_state": ["r²SCAN single point, 7 runs: from 1 s (4 atoms, 512 k-points, light settings) to 15 s (8 atoms, 256 k-points, spin-polarised, light settings) on 4 vCPUs, summing to 57 s.", "r²SCAN relaxation (4 atoms, 600 k-points, 4 steps): 4 s on 4 vCPUs (AMD EPYC).", "r²SCAN relaxation (4 atoms, 3,456 k-points, 4 steps): 5 s on 16 vCPUs (AMD EPYC).", "r²SCAN single point with band energies (4 atoms, 800 k-points, bands at 278 k-points): 3 s on 4 vCPUs (AMD EPYC).", "Together these used 5.6 vCPU-minutes."]}}